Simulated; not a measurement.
{"formula": "AgMoO2(AsO4)", "space_group": "P2_12_12_1", "property": "band gap", "method": {"name": "HSE06, without phonons or spin–orbit coupling, but for the values that name the coupling", "program": "dft", "known_error": "In our tests on 25 oxides of early transition metals to which it gave 2 to 4 eV, HSE06 missed the measured gap, mostly an edge of absorption, by 0.4 eV on average, and was usually too wide."}, "notes": ["HSE06's band edges were sought on its k-mesh, at points where the ground state's bands lie at or near their edges, and where its own levels pointed to a narrower gap. So a place that symmetry doesn't fix is usually taken from those bands, and is only rough.", "The change that spin–orbit coupling makes to the gap is from HSE06 made self-consistent with it.", "Coordinates of k are in the reciprocal axes of the conventional cell."], "values": {"band_gap_eV": 3.37, "gap_type": "indirect, but nearly direct", "valence_top_at": "zone-boundary point k = (0, 0, 0.5)", "conduction_bottom_at": "zone-boundary point k = (0.5, 0.5, 0)", "least_direct_gap_eV": 3.39, "least_direct_gap_at": "near k = (0.44, 0.37, 0)", "band_gap_with_spin_orbit_eV": 3.26, "valence_top_with_spin_orbit_at": "near k = (0.42, 0.17, 0)", "least_direct_gap_with_spin_orbit_eV": 3.29}, "structure": {"cell": {"a": 6.547, "b": 7.494, "c": 10.044}, "sites": [["Ag", "4a", 0.0154, 0.1459, 0.5059], ["Mo", "4a", 0.2376, 0.7036, 0.3191], ["As", "4a", 0.2444, 0.7084, 0.6606], ["O", "4a", 0.0374, 0.8436, 0.6665], ["O", "4a", 0.0541, 0.1482, 0.1681], ["O", "4a", 0.2294, 0.9114, 0.3887], ["O", "4a", 0.2484, 0.4107, 0.02], ["O", "4a", 0.2405, 0.7483, 0.1491], ["O", "4a", 0.2487, 0.5827, 0.7985]], "relaxed_in": "r²SCAN", "starting_structure": "a calculated one from the Materials Project"}, "ground_state": {"method": "r²SCAN", "program": "dft", "energy_above_hull_meV_per_atom": 0, "band_gap_eV": 2.16, "magnetic_order": "none"}, "run_times": {"this_property": ["HSE06 single point with band energies (36 atoms, 24 k-points, bands at 7 k-points): 3.4 min on 16 vCPUs (AMD EPYC).", "r²SCAN+SOC single point with band energies (36 atoms, 18 k-points, with a search for the band edges over many further k-points): 56 s on 16 vCPUs (AMD EPYC).", "HSE06 single point with band energies (36 atoms, 8 k-points, bands at 7 k-points): 61 s on 16 vCPUs (AMD EPYC).", "HSE06+SOC single point with band energies (36 atoms, 8 k-points, bands at 3 k-points): 4.8 min on 32 vCPUs (AMD EPYC).", "Together these used 4.0 vCPU-hours."]}}